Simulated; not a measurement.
{"formula": "NiAuBi3", "space_group": "P2_1/m", "property": "Bader charges", "method": {"name": "r²SCAN+rVV10, with Bader's analysis of the density", "program": "our DFT code", "known_error": "In our tests on over 100 crystals, our DFT code's and VASP's mean charges of an element differed by 0.01 e in the median, and by about 0.3 e at most, in perchlorates, where our DFT code's match a calculation with all the electrons."}, "notes": ["Sites are numbered by element in the order of the structure's list, and are given only where an element's atoms differ by 0.05 e or more.", "A Bader charge is not an oxidation state: in a salt it's usually smaller, and in an alloy it also counts how the atoms share the space.", "Our own script averages the atoms' charges, and gives any maximum of the density on a bond between two like atoms of a non-metal or metalloid to those atoms.", "Electrons between the atoms, as in an electride, count as an atom's unless the density has a maximum there.", "The values leave out spin–orbit coupling."], "structure": {"cell": {"a": 7.746, "b": 4.021, "c": 7.911, "beta": 98.03}, "sites": [["Ni", "2e", 0.073, 0.25, 0.0843], ["Au", "2e", 0.3936, 0.25, 0.7132], ["Bi", "2e", 0.0184, 0.25, 0.715], ["Bi", "2e", 0.3481, 0.25, 0.3381], ["Bi", "2e", 0.7194, 0.25, 0.0208]], "relaxed_in": "r²SCAN+rVV10", "starting_structure": "a calculated one from the Alexandria database"}, "values": {"mean_charges_e": {"Ni": -0.29, "Au": -0.63, "Bi": 0.31}, "charges_of_unlike_sites_e": {"Bi1": 0.22, "Bi2": 0.35, "Bi3": 0.35}, "mean_basin_volumes_Å3": {"Ni": 13.4, "Au": 26.4, "Bi": 27.4}}, "ground_state": {"method": "r²SCAN+rVV10", "program": "our DFT code", "energy_above_hull_meV_per_atom": 14, "magnetic_order": "none"}, "run_times": {"this_property": ["Our DFT code, r²SCAN+rVV10 single point with Bader charges (10 atoms, 360 k-points): 23 s on 16 vCPUs (AMD EPYC)."]}}